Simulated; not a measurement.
{"material": "amorphous SiO₂/largely crystalline HfO₂ with an oxide layer of 75% Tb and 25% Pr", "family": "dipole layers between amorphous silica and largely crystalline hafnia", "design": {"dopant": "Pr", "codopant": "Tb", "share": 75}, "added_cations_1e14_per_cm2": {"Pr": 1.81, "Tb": 5.44}, "method": "Learned potentials made this structure. NEP89 quenched the two films, and PET-MAD relaxed them, and then, with every mass set to 25 u, melted the middle of the stack at 5000 K, held it at 3200 K for 4.5 ps, cooled it to 1400 K in 9 ps and then to 100 K, and relaxed it. r²SCAN in our DFT code at 500 eV (PAW, Γ point, dipole correction) then relaxed it for up to 12 steps, towards 0.12 eV/Å. Atoms tagged 0 stayed where the potentials put them, and those tagged 2 moved as one body. The undoped stacks' and crystalline oxides' values were calculated beforehand in our DFT code, with the same PAW files. A threshold shift is the vacuum step of a blank, which is the same stack with a layer of HfO₂, less this stack's. The learned potential is poor for open 4f shells, so it melted La in place of Pr, and only the DFT relaxation tells the two apart. There Pr is trivalent, with its 4f electrons held in the core, so their levels are left out of the gap. The learned potential is poor for open 4f shells, so it melted Y in place of Tb, and only the DFT relaxation tells the two apart. There Tb is trivalent, with its 4f electrons held in the core, so their levels are left out of the gap.", "check_against_measurements": "This method missed its check: for six elements, differences between mean shifts were 0.32 V off, where 0.25 was allowed and predicting no change gives 0.44. That supports a large change's direction, and not its size. The other quantities are unchecked. No measured shift was compared for Pr. No measured shift was compared for Tb.", "limits": "There is no silicon channel, gate metal or fixed charge, and the layer was put at the interface by hand. The potentials have no explicit long-range electrostatics. PET-MAD's energies favour large dipoles more than r²SCAN's do, so it probably exaggerates differences between layers. The slab's free faces can set its gap. The melt's height is fixed by an assumed volume for each oxide, which the added thickness mostly repeats.", "note": "This is one small glass. Its step scatters from glass to glass by 0.6 to 1.2 V, depending on the layer, so only the mean of many is a prediction. A state's shares are as our DFT code divides it among the atoms, and another division would give other shares.", "caution": "Some of these results are doubtful; see the notes after them.", "zero_of_the_shifts": "The blank only adds HfO₂ to HfO₂, which should shift nothing, yet its vacuum step lies 0.26 ± 0.05 V from that of the stack with no layer, for an unknown cause. So the zero of these shifts is unsure by about that much, and those from the blank were mostly more negative than the measured ones.", "threshold_shift_of_all_cells_V": {"mean": -0.464, "standard_error": 0.074, "cells": 128, "mean_from_the_stack_with_no_layer": -0.199}, "r2SCAN": {"vacuum_step_hafnia_less_silica_eV": -2.157, "slab_gap_eV": 3.532, "highest_filled_state_shares": {"O": 0.95, "Si": 0.03, "Hf": 0.0, "Pr": 0.02, "Tb": 0.0}, "lowest_empty_state_shares": {"O": 0.42, "Si": 0.0, "Hf": 0.57, "Pr": 0.0, "Tb": 0.01}, "threshold_shift_V": 1.703, "largest_force_left_eV_per_angstrom": 0.79, "dopants": {"Pr": {"effective_coordination_number": 5.65, "oxygen_bond_angstrom": 2.434, "share_of_its_oxygens_on_Si": 0.73, "share_of_its_oxygens_on_Hf": 0.47}, "Tb": {"effective_coordination_number": 5.97, "oxygen_bond_angstrom": 2.314, "share_of_its_oxygens_on_Si": 0.33, "share_of_its_oxygens_on_Hf": 0.8}}, "Si_O_Si_bridges": 41, "oxygens_on_one_Si": 14, "O_O_bonds": 0}, "structure_from_the_learned_potentials": {"cell_angstrom": [10.5, 10.5, 30.0], "elements": "O O Si Si Si O O O Si O O Si O O Si O Si O Si Si O O O O O Si O Si O O O O Si O Si Si O O Si O O O O Si O O O O O O Si O O Si O O O O O O Si O Si O Si Si O O O Si Si O O O O O O O Hf O O Hf O Hf O Hf Hf O Hf O Hf Hf O O Hf O O O Hf O O O O O O Hf O O Hf O O Hf O O Hf O Hf O Hf O Hf Hf Hf O Hf O Hf O O O Hf O O O O O O O O O Hf O O Hf O O O Pr O O Tb Tb Tb O O O Tb O O Tb Tb O Pr O", "tags": "11100011100110011011101000011110000000100010011110101111001111101011100022111121112122111221121122212221122111211111211112212211121212112211111211111111111111111111", "positions_angstrom": [[10.002, 0.987, 10.413], [8.658, 9.417, 11.318], [0.845, 5.813, 11.266], [5.177, 0.056, 7.134], [10.236, 8.836, 7.52], [8.065, 0.122, 8.833], [2.127, 6.149, 12.202], [4.822, 9.091, 14.516], [7.002, 3.757, 11.495], [1.141, 4.42, 7.914], [4.697, 5.555, 5.953], [2.829, 1.52, 12.557], [8.004, 0.469, 13.38], [2.021, 5.082, 5.549], [1.091, 3.98, 6.347], [10.337, 9.605, 13.362], [3.57, 9.062, 13.526], [6.965, 6.523, 7.097], [9.206, 10.194, 9.944], [4.703, 4.845, 9.725], [1.246, 6.341, 9.764], [5.476, 10.496, 8.697], [8.207, 6.783, 9.517], [4.266, 1.364, 6.735], [8.49, 2.088, 7.104], [3.159, 6.142, 6.079], [2.283, 10.496, 5.763], [4.88, 0.256, 10.144], [0.607, 4.243, 11.292], [8.879, 5.869, 17.131], [4.417, 6.186, 10.638], [9.384, 10.019, 6.724], [2.674, 8.983, 6.277], [4.204, 9.258, 6.855], [2.622, 1.268, 6.747], [8.585, 3.684, 6.76], [8.774, 4.814, 7.941], [2.877, 6.382, 7.666], [2.754, 1.047, 9.8], [6.706, 0.15, 6.528], [2.934, 7.616, 5.395], [1.292, 8.655, 7.109], [2.004, 1.641, 11.124], [8.154, 0.487, 7.255], [1.854, 2.555, 6.169], [7.252, 6.789, 11.952], [3.17, 4.43, 9.397], [3.366, 10.062, 10.163], [4.47, 5.626, 13.332], [9.471, 7.399, 7.327], [1.06, 1.901, 15.041], [7.084, 4.106, 6.17], [8.31, 4.625, 11.087], [8.736, 9.576, 12.945], [5.711, 0.092, 11.49], [2.2, 8.649, 14.312], [10.009, 3.853, 5.914], [5.543, 4.683, 8.317], [1.572, 2.035, 13.485], [9.952, 6.61, 11.595], [8.444, 6.296, 11.044], [3.902, 8.031, 12.345], [0.797, 9.339, 14.643], [2.164, 1.002, 8.307], [3.734, 6.434, 12.123], [2.068, 5.464, 8.73], [3.141, 0.002, 12.936], [4.224, 1.778, 9.927], [7.512, 2.234, 11.343], [8.352, 6.4, 7.959], [6.032, 5.204, 6.843], [10.206, 9.215, 9.1], [9.36, 3.407, 22.96], [1.854, 10.267, 22.341], [7.667, 4.692, 20.934], [6.657, 3.72, 13.109], [0.911, 0.288, 15.428], [4.473, 10.332, 20.175], [3.297, 8.668, 22.79], [8.06, 8.538, 14.04], [7.424, 6.963, 22.119], [7.5, 9.298, 18.74], [9.939, 8.751, 24.605], [5.96, 3.846, 21.676], [1.885, 1.672, 24.266], [3.066, 1.631, 22.603], [9.146, 1.65, 18.835], [7.038, 9.102, 20.733], [6.276, 1.462, 12.839], [4.114, 3.449, 22.756], [8.672, 1.488, 22.756], [0.57, 0.219, 20.709], [8.741, 5.769, 14.506], [6.796, 4.824, 23.501], [5.88, 0.015, 21.601], [0.577, 1.006, 18.632], [9.751, 7.101, 22.719], [7.198, 7.814, 24.531], [5.922, 6.688, 23.58], [9.695, 1.838, 20.928], [9.865, 10.242, 22.465], [1.49, 3.623, 22.467], [1.966, 8.719, 24.42], [6.719, 1.987, 22.008], [2.273, 2.446, 15.953], [0.612, 6.994, 24.18], [1.708, 6.883, 22.481], [7.056, 4.494, 18.334], [5.947, 7.268, 20.651], [2.366, 5.161, 20.74], [1.878, 5.098, 24.489], [6.24, 2.602, 18.402], [7.409, 7.155, 19.119], [5.895, 1.34, 14.804], [6.172, 5.967, 17.238], [4.954, 6.877, 18.906], [8.705, 5.311, 22.721], [5.024, 5.754, 21.729], [0.898, 3.579, 20.385], [5.642, 3.984, 10.702], [1.242, 6.963, 20.367], [3.009, 5.244, 22.781], [0.497, 3.456, 24.161], [6.531, 4.608, 15.668], [8.368, 8.61, 23.126], [9.881, 1.491, 24.448], [3.829, 8.794, 18.916], [1.167, 8.985, 20.108], [2.313, 7.089, 18.644], [7.365, 10.404, 23.124], [8.835, 7.339, 15.672], [9.901, 5.282, 24.501], [9.763, 3.619, 18.971], [5.382, 8.459, 22.343], [8.459, 9.111, 16.996], [2.026, 1.731, 20.818], [3.927, 6.834, 23.841], [4.293, 0.092, 23.028], [10.156, 7.107, 19.097], [7.141, 1.002, 19.371], [8.837, 5.514, 19.229], [4.713, 2.227, 17.314], [5.665, 9.329, 17.857], [0.673, 10.341, 24.054], [2.014, 3.521, 18.754], [4.191, 2.326, 12.842], [2.583, 9.817, 17.821], [9.984, 2.511, 11.938], [9.331, 10.061, 19.4], [4.391, 5.205, 16.867], [3.45, 5.148, 18.777], [6.46, 9.785, 15.543], [0.402, 9.008, 17.958], [10.173, 2.693, 15.041], [6.732, 7.326, 15.873], [10.241, 5.291, 20.888], [2.671, 1.573, 17.907], [0.159, 8.307, 15.747], [8.027, 2.21, 17.28], [6.566, 6.162, 13.81], [8.621, 3.994, 15.894], [5.116, 3.428, 19.917], [4.557, 3.449, 15.036], [3.422, 7.961, 20.866]]}, "structure_after_r2SCAN": {"cell_angstrom": [10.5, 10.5, 30.0], "elements": "O O Si Si Si O O O Si O O Si O O Si O Si O Si Si O O O O O Si O Si O O O O Si O Si Si O O Si O O O O Si O O O O O O Si O O Si O O O O O O Si O Si O Si Si O O O Si Si O O O O O O O Hf O O Hf O Hf O Hf Hf O Hf O Hf Hf O O Hf O O O Hf O O O O O O Hf O O Hf O O Hf O O Hf O Hf O Hf O Hf Hf Hf O Hf O Hf O O O Hf O O O O O O O O O Hf O O Hf O O O Pr O O Tb Tb Tb O O O Tb O O Tb Tb O Pr O", "tags": "11100011100110011011101000011110000000100010011110101111001111101011100022111121112122111221121122212221122111211111211112212211121212112211111211111111111111111111", "positions_angstrom": [[10.018, 1.068, 10.347], [8.564, 9.559, 11.264], [0.801, 6.069, 11.218], [5.177, 0.056, 7.134], [10.236, 8.836, 7.52], [8.065, 0.122, 8.833], [2.058, 6.669, 12.04], [4.801, 9.293, 14.496], [7.013, 4.055, 11.588], [1.141, 4.42, 7.914], [4.697, 5.555, 5.953], [2.767, 1.791, 12.481], [7.83, 0.731, 13.322], [2.021, 5.082, 5.549], [1.091, 3.98, 6.347], [10.192, 9.938, 13.252], [3.576, 9.372, 13.454], [6.965, 6.523, 7.097], [9.234, 10.26, 9.908], [4.7, 5.006, 9.706], [1.154, 6.376, 9.658], [5.476, 10.496, 8.697], [8.16, 6.841, 9.492], [4.266, 1.364, 6.735], [8.49, 2.088, 7.104], [3.159, 6.142, 6.079], [2.283, 10.496, 5.763], [4.878, 0.319, 10.124], [0.661, 4.528, 11.52], [8.623, 6.185, 16.958], [4.348, 6.444, 10.471], [9.384, 10.019, 6.724], [2.674, 8.983, 6.277], [4.204, 9.258, 6.855], [2.622, 1.268, 6.747], [8.585, 3.684, 6.76], [8.774, 4.814, 7.941], [2.877, 6.382, 7.666], [2.759, 1.125, 9.784], [6.706, 0.15, 6.528], [2.934, 7.616, 5.395], [1.292, 8.655, 7.109], [1.975, 1.803, 11.043], [8.154, 0.487, 7.255], [1.854, 2.555, 6.169], [7.174, 7.04, 11.875], [3.171, 4.497, 9.475], [3.357, 10.15, 10.205], [4.341, 5.875, 13.15], [9.471, 7.399, 7.327], [0.806, 2.216, 14.891], [7.084, 4.106, 6.17], [8.364, 4.867, 11.237], [8.589, 9.855, 12.852], [5.724, 0.25, 11.472], [2.119, 9.076, 14.137], [10.009, 3.853, 5.914], [5.543, 4.683, 8.317], [1.449, 2.148, 13.383], [9.928, 6.9, 11.544], [8.42, 6.536, 11.053], [4.036, 8.296, 12.323], [0.669, 9.656, 14.512], [2.164, 1.002, 8.307], [3.666, 6.745, 11.941], [2.068, 5.464, 8.73], [3.321, 0.35, 12.886], [4.24, 1.848, 9.891], [7.467, 2.516, 11.339], [8.352, 6.4, 7.959], [6.032, 5.204, 6.843], [10.206, 9.215, 9.1], [9.046, 4.294, 22.648], [1.54, 11.155, 22.029], [7.331, 5.437, 20.718], [6.683, 3.929, 13.2], [0.673, 0.596, 15.369], [4.226, 11.476, 19.686], [2.982, 9.555, 22.478], [7.891, 8.843, 13.932], [7.072, 7.87, 21.786], [7.542, 9.535, 18.482], [9.624, 9.638, 24.292], [5.617, 4.637, 21.453], [1.57, 2.56, 23.954], [2.751, 2.518, 22.291], [8.739, 2.378, 18.658], [6.554, 9.918, 20.235], [6.109, 1.762, 12.73], [3.799, 4.337, 22.444], [8.357, 2.376, 22.443], [0.269, 1.055, 20.416], [8.463, 6.253, 14.324], [6.481, 5.711, 23.188], [5.664, 0.967, 21.2], [0.245, 1.735, 18.407], [9.436, 7.988, 22.407], [6.883, 8.701, 24.219], [5.608, 7.575, 23.267], [9.493, 2.691, 20.72], [9.551, 11.13, 22.152], [1.175, 4.51, 22.154], [1.651, 9.606, 24.108], [6.381, 2.908, 22.029], [1.903, 2.929, 15.813], [0.297, 7.881, 23.868], [1.394, 7.77, 22.169], [6.494, 5.112, 18.232], [5.398, 8.105, 20.327], [1.961, 6.119, 20.343], [1.563, 5.986, 24.177], [5.829, 3.236, 18.319], [6.842, 7.62, 18.861], [5.764, 1.792, 14.687], [5.716, 6.533, 17.027], [4.398, 7.738, 18.46], [8.39, 6.198, 22.409], [4.656, 6.603, 21.448], [0.538, 4.395, 20.106], [5.654, 4.312, 10.803], [0.598, 7.768, 20.122], [2.694, 6.131, 22.468], [0.182, 4.343, 23.848], [6.155, 5.288, 15.456], [8.053, 9.498, 22.814], [9.566, 2.378, 24.136], [3.826, 9.858, 18.538], [0.677, 9.724, 20.009], [1.5, 8.028, 18.328], [7.05, 11.291, 22.812], [8.712, 7.673, 15.594], [9.587, 6.169, 24.189], [9.367, 4.306, 18.801], [5.067, 9.346, 22.03], [8.442, 9.679, 16.701], [1.756, 2.608, 20.474], [3.612, 7.722, 23.529], [3.978, 0.979, 22.716], [9.362, 8.029, 18.952], [6.925, 2.059, 19.616], [8.351, 6.111, 18.986], [4.398, 2.955, 17.062], [5.749, 10.143, 17.598], [0.358, 11.228, 23.742], [1.548, 4.412, 18.427], [4.034, 2.736, 12.74], [2.381, 10.678, 17.611], [9.979, 2.684, 11.816], [8.938, 10.825, 19.154], [3.914, 5.899, 16.473], [2.656, 6.25, 18.115], [6.507, 10.322, 15.395], [0.191, 9.873, 17.626], [9.874, 2.901, 14.631], [6.649, 7.896, 15.922], [9.83, 6.097, 20.622], [2.44, 2.449, 17.918], [0.078, 8.588, 15.59], [7.593, 2.844, 17.128], [6.202, 7.079, 13.724], [8.105, 4.29, 15.236], [4.72, 3.857, 19.888], [4.318, 3.971, 14.804], [3.313, 9.027, 20.421]]}, "notes_on_the_results": {"known_limit": "Where our DFT code holds a lanthanide's 4f shell in the core, it uses pslibrary's PAW files with an added f projector. That projector was set by agreement with VASP, so a repeat in VASP isn't wholly independent. "}, "run_times": ["melt and quench of 2 cells with the learned potential PET-MAD, 64 runs (164 atoms): 2,642 to 5,636 s each on 4 vCPUs (AMD EPYC, Intel Xeon).", "r²SCAN relaxation in our DFT code, 128 runs (164 atoms): 145 to 1,518 s each on 16 vCPUs (AMD EPYC, Intel Xeon).", "HSE06 single point in our DFT code, 4 runs (164 atoms): 459 to 726 s each on 16 vCPUs (AMD EPYC)."]}